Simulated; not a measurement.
{"formula": "Rh3Ir2Pd", "space_group": "P4/mmm", "property": "Bader charges", "method": {"name": "r²SCAN, with Bader's analysis of the density", "program": "our DFT code", "known_error": "In our tests on over 100 crystals, our DFT code's and VASP's mean charges of an element differed by 0.01 e in the median, and by about 0.3 e at most, in perchlorates, where our DFT code's match a calculation with all the electrons."}, "notes": ["A Bader charge is not an oxidation state: in a salt it's usually smaller, and in an alloy it also counts how the atoms share the space.", "Our own script averages the atoms' charges, and gives any maximum of the density on a bond between two like atoms of a non-metal or metalloid to those atoms.", "Electrons between the atoms, as in an electride, count as an atom's unless the density has a maximum there.", "The values leave out spin–orbit coupling."], "structure": {"cell": {"a": 2.707, "c": 11.53}, "sites": [["Rh", "1a", 0, 0, 0], ["Rh", "2g", 0, 0, 0.3265], ["Ir", "2h", 0.5, 0.5, 0.1671], ["Pd", "1d", 0.5, 0.5, 0.5]], "relaxed_in": "r²SCAN", "starting_structure": "a calculated one from the Alexandria database"}, "values": {"mean_charges_e": {"Rh": 0.08, "Ir": -0.08, "Pd": -0.09}, "mean_basin_volumes_Å3": {"Rh": 13.5, "Ir": 14.7, "Pd": 14.6}}, "ground_state": {"method": "r²SCAN", "program": "our DFT code", "energy_above_hull_meV_per_atom": 31, "magnetic_order": "none"}, "run_times": {"this_property": ["Our DFT code, r²SCAN single point with Bader charges (6 atoms, 972 k-points): 18 s on 4 vCPUs (AMD EPYC)."]}}